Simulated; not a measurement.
{"formula": "CrAl3", "space_group": "Pm-3m", "property": "optical response and colour of a metal", "method": {"name": "r²SCAN", "program": "dft", "known_error": "In our tests on 21 metals, its reflectance near 633 nm missed the measured one by 4 percentage points in the median, but by 19 to 28 in copper, TiN and AuAl₂, and in an earlier test by 38 in VN."}, "notes": ["The spectrum is that of independent particles, without local fields or spin–orbit coupling. The free electrons' damping isn't calculated, but taken as 0.1 eV. The transitions between bands are smeared by 0.1 eV, and their lifetimes, which would smooth peaks and dips, are left out.", "A reflectance is a flat surface's at normal incidence, and the colour is that of its mirror reflection in daylight. They and ε are means over polarisations. The film is free-standing and has that mean ε, and the sunlight is AM1.5G. The sphere is far smaller than the wavelength, and a value for a range is a mean over photon energy. The dip is the lowest clear local minimum from 390 to 750 nm, and its place is only rough.", "These are the figures of the magnetic order that is given, and can change much with that order. The plasma energy and colour can be far off if the moments are false.", "The lowest plasmon is taken as the first energy at which ε₁ rises through zero with an ε₂ under 2, or under 5 if that zero is sharp. The strongest peak of energy loss can lie far higher. Over 8 eV ε₁ often grazes zero, so the plasmon can be many eV wide, and another zero could have counted. Its energy hasn't been tested against measurement.", "The remaining notes are on the crystal's structure and ground state.", "r²SCAN puts the magnetic metals Cr, Fe and Co too low in energy beside many of their compounds, so one that has been made can seem unstable, most of all where that element is among its competing phases.", "r²SCAN can give a metal moments that are too large, or that the real one lacks, and can choose the wrong order."], "caution": "The crystal's structure or ground state is in some doubt; see the notes after the results.", "values": {"unscreened_plasma_energy_of_free_electrons_eV": 5.5, "lowest_plasmon_eV": 17.03, "interband_onset_eV": null, "reflectance_percent": {"450 nm": 58, "550 nm": 61, "633 nm": 55, "650 nm": 56}, "permittivity_at_633_nm": {"ε1": 4.6, "ε2": 26}, "dip_in_reflectance": {"wavelength_nm": 630, "reflectance_percent": 55}, "interband_ε2": {"0.5 eV": 25, "0.75 eV": 34, "1 eV": 33, "1.25 eV": 29, "1.5 eV": 25, "2 eV": 27, "3 eV": 15, "5 eV": 15}, "colour_CIELAB": {"L*": 82, "a*": -5, "b*": 1, "C*": 5}, "sunlight_absorbed_by_an_opaque_piece_percent": 39, "daylight_through_a_10_nm_film_percent": 15, "absorption_of_a_small_sphere_in_water_um2_per_um3": {"400 to 700 nm": 12, "700 to 1350 nm": 4.9}, "mean_interband_ε2_from_800_to_2500_nm": 30}, "structure": {"cell": {"a": 3.895}, "sites": [["Cr", "1a", 0, 0, 0], ["Al", "3c", 0, 0.5, 0.5]], "relaxed_in": "r²SCAN", "starting_structure": "a calculated one from the Open Quantum Materials Database"}, "ground_state": {"method": "r²SCAN", "program": "dft", "energy_above_hull_meV_per_atom": 35, "magnetic_order": "ferromagnetic"}, "notes_on_the_results": {"notes": ["The mean ε₁ first rises through zero at 1.44 eV, but with an ε₂ of 26 that is too damped to count as a plasmon. The lowest zero that is sharp, or has little loss, is the plasmon at 17.03 eV.", "Up to 8 eV, the mean ε₂ of the transitions between bands has local peaks of 35 at 0.9 eV, 30 at 2.2 eV and 19 at 4.0 eV. It is already over 1 at 0.3 eV, the lowest energy that is looked at, so no onset is given. A clear window, in which it stays under 1 just above the plasmon, is looked for only where the plasmon lies under 5 eV.", "Between 0.5 and 5 eV, a small sphere of it in water absorbs with its most prominent peak at 3.36 eV, where its cross-section for each volume is 30 μm² per μm³ and ε is −1.0 + 11i. By 5 eV that cross-section has risen further, to 37. The sphere's plasmon needs ε₁ near −3.5 and a small ε₂.", "The remaining notes are on the crystal's structure and ground state.", "The crystal lies 35 meV per atom above another structure of this formula, one from the Materials Project in space group I4/mmm."]}, "run_times": {"this_property": ["r²SCAN single point with independent-particle optics (4 atoms, 3,456 k-points, 38 bands, k·p interpolation between the k-points, spin-polarised): 67 s on 4 vCPUs (Intel Xeon)."]}}